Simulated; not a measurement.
{"formula": "CuB2C8N8", "space_group": "C2/m", "property": "magnetic ordering temperature, exchange couplings and magnons", "method": {"name": "r²SCAN+rVV10 fit to collinear orders' energies, with a classical Monte Carlo", "program": "The DFT code and UppASD 6.0.2", "known_error": "Our tests had too few crystals with such spins to give its error."}, "notes": ["These values belong to the calculated collinear order, which may well not be the real one, and another order would have others.", "The couplings are from the energies of collinear orders, with the relaxed crystal held. 10 runs were made, in cells of up to 38 atoms. The k-meshes have 16 to 24 points.", "This fit gave KCuF₃ five times its measured temperature, so with spins on Cu its temperatures may be far too high.", "The model leaves out anisotropy, which can hold a collinear order against a small gain.", "The Curie–Weiss temperature is much rougher than an ordering temperature, and can have the wrong sign where couplings compete.", "A coupling's neighbours are the number of such pairs that an atom of its first site has, on average.", "With the same couplings, quantum spins S would have mean-field and Curie–Weiss temperatures (S + 1)/S times as large as these classical ones.", "The remaining notes are on the crystal's structure and ground state.", "Without a U, the gap in r²SCAN+rVV10 of a compound with moments on an open d shell can be several times too narrow.", "r²SCAN+rVV10 can choose the wrong magnetic order, or give one to a crystal that really has none."], "caution": "Some of these results are doubtful; see the notes after them.", "values": {"curie_temperature_K": null, "mean_field_temperature_K": null, "curie_weiss_temperature_K": -0.21, "model_keeps_the_order": false, "magnon_bandwidth_meV": null, "mean_spins_with_what_they_induce_μB": {"Cu": 1.0}, "chief_couplings": [{"pair": "Cu–Cu", "distance_Å": 5.9, "neighbours": 2, "J_meV": 0.0}, {"pair": "Cu–Cu", "distance_Å": 7.25, "neighbours": 2, "J_meV": -0.04}, {"pair": "Cu–Cu", "distance_Å": 7.48, "neighbours": 4, "J_meV": 0.01}, {"pair": "Cu–Cu", "distance_Å": 9.25, "neighbours": 4, "J_meV": 0.0}, {"pair": "Cu–Cu", "distance_Å": 9.35, "neighbours": 4, "J_meV": 0.0}]}, "structure": {"cell": {"a": 13.084, "b": 7.255, "c": 5.898, "beta": 93.91}, "sites": [["Cu", "2a", 0, 0, 0], ["B", "4i", 0.3321, 0, 0.6398], ["C", "4i", 0.2168, 0, 0.7047], ["C", "4i", 0.3364, 0, 0.3727], ["C", "8j", 0.1119, 0.3225, 0.2558], ["N", "4i", 0.1324, 0, 0.7486], ["N", "4i", 0.3382, 0, 0.1776], ["N", "8j", 0.0717, 0.1939, 0.1799]], "relaxed_in": "r²SCAN+rVV10", "starting_structure": "a calculated one from the Materials Project"}, "ground_state": {"method": "r²SCAN+rVV10", "program": "dft", "energy_above_hull_meV_per_atom": 633, "magnetic_order": "ferromagnetic", "kind_of_order_is_decided_in_this_method": false}, "notes_on_the_results": {"notes": ["They are fitted to E = −Σ J e·e over pairs of unit vectors, so a positive J favours parallel spins. There are 5 couplings, out to 9.4 Å, which take in those of longer bonds. They have as many terms as there are energies, so nothing tests the fit. One of the orders lies 0.07 meV per spin below the calculated order.", "All of one atom's couplings add up to: Cu −0.05 meV.", "Cooled in UppASD, the model ends in a spiral with a period of about 9.3 Å, 0.07 meV per spin below this order. In that state the Cu–Cu pairs at 7.25 Å that are parallel in this order have a mean cosine of −0.99, and the Cu–Cu pairs at 7.48 Å that are parallel in this order have a mean cosine of +0.06.", "In a classical Monte Carlo (UppASD) the cooled state orders at 0.09 K, against 0.33 K in mean field. Since that state isn't the collinear order that was calculated, neither of its temperatures is given as a value.", "The remaining notes are on the crystal's structure and ground state.", "The magnetic order is undecided, since the lowest states are too close to rank with confidence."]}, "run_times": {"this_property": ["r²SCAN+rVV10 single point, 10 runs (38 atoms, spin-polarised): from 9 s to 22 s (both of those: 24 k-points) on 16 vCPUs, summing to 2.1 min.", "UppASD, classical Heisenberg Monte Carlo temperature scan with the model's ground state (1 spin and 8 couplings per cell, supercells of some thousands of spins): 47 s on 16 vCPUs (AMD EPYC).", "Together these used 46 vCPU-minutes."]}}